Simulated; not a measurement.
{"what": "The least recoil energy that knocks F off a surface, as in sputtering and in the ion step of plasma atomic layer etching", "surface": "fluorinated monoclinic ZrO₂(-111), with 18.0 F per nm²", "kick": "It's given to the F atom, along the outward normal.", "series": "Other records change the material, its ending, the modifier, its coverage, the kicked atoms or the angle.", "method": "Born–Oppenheimer molecular dynamics in plane-wave PAW DFT, with r²SCAN in VASP, a cutoff of 400 eV and no dipole correction. It has Γ alone, Gaussian smearing of 0.08 eV, whose free energy it follows, and the PAW files F, O and Zr_sv.", "search": "The kicked atoms are given one common velocity, and the rest start still, at 0 K. Velocity Verlet moves them on VASP's forces, with no thermostat and a time step that keeps each move under about 0.1 Å. As bonds stretch, the electrons are solved again from spin-polarised starts, and a lower state is taken. A trial near the threshold then goes back to about where that state became the lower. The energy that it still gains is added to the outward motion of the kicked atoms and their ligands. A trial ends once the leading atom has turned back, or has come clear, with whatever it carries, by 2.5 Å more than the covalent radii's sum and at least 4 Å, or by 0.8 Å less once it's over the whole slab and pulled by under 0.2 eV/Å. One that does neither in 1.6 ps or 700 steps, or that nears the slab's next image, counts as not leaving. One that is clear counts as leaving if it has energy to spare. That is its kinetic energy along the normal, less the binding that remains and the numerical drift of the total energy, of which a hot molecule, or one with atoms that weren't kicked, is charged only its rise's share. The binding comes from the slab and the fragment calculated apart, each neutral and as it stands. Kicks are tried until one that takes it off and one that doesn't lie within 6%. That assumes that a stronger kick never does less, which can fail where the atom runs into others or can take them with it. Where that seemed likely, a weaker kick was tried too.", "limits": "This is one site and one direction, and counts only the first flight. What leaves is taken to be neutral, and the electrons stay in their lowest state that was found. Their total spin is free to change, which a real flight may be too quick for, and would then cost more. There are no vibrations, which would spread the threshold, and no spin–orbit coupling, which would lower it for a heavy open-shell atom. It isn't the ion energy at which sputtering begins, since an ion passes on only part of its energy, and that has to be turned outwards.", "check_against_measurements": "Three thresholds in r²SCAN were checked against electron-beam damage. A threshold's largest part is the energy to free an atom, which was checked by 24 elements' cohesive energies, without zero-point or spin–orbit terms. In r²SCAN those are a mean of 0.36 eV (6%) off, and the differences between elements 0.51 eV (25%), of which 94% have the right sign. The three thresholds meet the marks that were set beforehand, and those differences miss theirs, of 20%. Neither check has a surface of this sort, so it's unchecked.", "slab": "Zr₃₆F₄₈O₄₈, over 133 Å². The slab was cut from the bulk crystal, with 3 trilayers, of which the lowest is held. Some of the top layer's O were each exchanged for two F, at places that were sought with the learned potential PET-MAD and ranked in r²SCAN+rVV10. That layer is an oxyfluoride, with about a quarter of the F below the surface. Its back has the same ending, which is held too. A search found a rearranged form of the unmodified surface that r²SCAN+rVV10 puts 1.83 eV a cell lower, which wasn't used. Its lattice is r²SCAN+rVV10's, from our DFT code. Its free atoms were relaxed in r²SCAN in VASP, to a largest force of 0.03 eV/Å.", "threshold_in_r²SCAN": {"eV": 7.73, "between_eV": [7.721, 8.146], "found": "where the spare energy vanishes, by interpolation", "the_F_leaves_just_above_it_as": "F", "ratio_to_the_frozen_removal_energy": 1.12}, "the_kicked_atoms": {"about": "In r²SCAN, before the kick. Bonds are judged by distance, up to 1.25 times the covalent radii's sum, but none is counted between a compound's cations, and only one for an H on a non-metal. Bader's charges scatter by about 0.1 e between like atoms.", "kicked_mass_Da": 19.0, "depth_of_the_F_under_the_highest_atom_Å": 0.86, "bonds_to_the_rest_Å": {"F–Zr": [2.02, 2.35]}, "Bader_charges_e": {"the_kicked_F": -0.72, "mean_of_the_atoms_that_hold_it": {"Zr": 2.74}}, "the_slab's_gap_on_these_k_points_eV": 4.7}, "frozen_removal_energy": {"about": "The energy to take the kicked atoms far away with every atom frozen, theirs and the slab's, as single points on the r²SCAN structure. The slab and the free atoms are each neutral, and each the lowest that a few starting spins led to. The other methods start from r²SCAN's electronic states, and only rVV10 has long-range dispersion. Nothing relaxes, so it's more than a desorption energy.", "eV": {"r²SCAN": 6.88, "r²SCAN+rVV10": 6.97, "PBEsol": 7.14, "RPBE": 6.37, "HSE06": 6.67}, "the_methods": "agree that it costs energy", "spread_eV": 0.78, "spread_%_of_r²SCAN's": 11.3, "moments_in_r²SCAN_μB": {"free F": 1, "the slab that is left": 1.0}}, "trials_in_r²SCAN": [{"kick_eV": 7.721, "outcome": "F comes clear, but would fall back", "after_fs": 73, "steps_calculated": 42, "highest_rise_Å": 3.48, "kinetic_energy_along_the_normal_eV": 0.84, "binding_that_remains_eV": 0.8, "spare_eV": -0.01, "gained_by_changes_of_spin_state_eV": 0.03, "drift_of_the_total_energy_%_of_the_kick": 0.6}, {"kick_eV": 8.146, "outcome": "F leaves", "after_fs": 66, "steps_calculated": 42, "highest_rise_Å": 3.51, "kinetic_energy_along_the_normal_eV": 1.27, "binding_that_remains_eV": 0.76, "spare_eV": 0.46, "gained_by_changes_of_spin_state_eV": 0.04, "drift_of_the_total_energy_%_of_the_kick": 0.6}, {"kick_eV": 9.932, "outcome": "F leaves", "after_fs": 50, "steps_calculated": 44, "highest_rise_Å": 3.56, "kinetic_energy_along_the_normal_eV": 3.09, "binding_that_remains_eV": 0.72, "spare_eV": 2.33, "gained_by_changes_of_spin_state_eV": 0.03, "drift_of_the_total_energy_%_of_the_kick": 0.4}], "the_slowest_flight_that_left": {"about": "In r²SCAN, after the kick of 8.146 eV. The rise, the kinetic energy and the pull are along the normal, for the centre of mass of the kicked atoms with any ligands that hung on them, less any that have broken away. Their moment is that within the PAW spheres, which hold only part of it.", "columns": ["fs", "rise_Å", "kinetic_energy_eV", "the_cell's_potential_energy_eV", "pull_back_eV_per_Å", "moment_μB"], "rows": [[6.07, 0.54, 6.93, 1.23, 3.61, 0.0], [12.95, 1.07, 4.96, 3.09, 3.44, 0.0], [19.68, 1.51, 3.6, 4.32, 2.7, 0.0], [29.31, 2.04, 2.41, 5.34, 1.81, 0.0], [40.81, 2.56, 1.76, 5.81, 0.94, 0.38], [53.88, 3.08, 1.42, 6.06, 0.41, 0.46], [65.6, 3.51, 1.27, 6.2, 0.23, 0.5]], "hardest_pull_eV_per_Å": 3.82, "at_a_rise_of_Å": 0.63, "as_F_comes_clear": {"angle_from_the_normal_deg": 15, "kinetic_energy_of_its_sideways_motion_eV": 0.1, "kinetic_energy_of_the_slab_eV": 0.62, "largest_move_of_an_atom_of_the_slab_Å": 0.68}}, "least_energy_of_a_particle_that_could_give_the_kick": {"about": "By the kinematics of one elastic head-on collision, from the r²SCAN threshold. They hold only for one direct hit from behind the atom, as by an electron that has crossed a thin foil, and aren't thresholds for a plasma's ions.", "an_ion_eV": {"He": 13.4, "Ne": 7.73, "Ar": 8.84, "Kr": 12.8, "Xe": 17.5}, "an_electron_keV": 63.0}, "tests_of_the_method": {"The frozen removal energy in r²SCAN on a shifted 2×2 mesh": {"eV": 6.88, "difference_eV": 0.0, "difference_%": 0.0}}, "structure": {"about": "In Å, with atoms counted from 0.", "cell": [[11.97, 0.0, 0.0], [-4.981, 11.115, 0.0], [0.0, 0.0, 24.9]], "symbols": ["F", "F", "F", "F", "F", "F", "F", "F", "F", "F", "F", "F", "F", "F", "F", "F", "F", "F", "Zr", "Zr", "Zr", "O", "O", "O", "Zr", "Zr", "Zr", "Zr", "Zr", "Zr", "F", "F", "F", "Zr", "Zr", "Zr", "F", "F", "F", "O", "O", "O", "O", "O", "O", "O", "O", "O", "O", "O", "O", "O", "O", "O", "O", "O", "O", "Zr", "Zr", "Zr", "O", "O", "O", "Zr", "Zr", "Zr", "Zr", "Zr", "Zr", "O", "O", "O", "Zr", "Zr", "Zr", "O", "O", "O", "O", "O", "O", "O", "O", "O", "O", "O", "O", "O", "O", "O", "O", "O", "O", "F", "F", "F", "Zr", "Zr", "Zr", "F", "F", "F", "Zr", "Zr", "Zr", "Zr", "Zr", "Zr", "O", "O", "O", "Zr", "Zr", "Zr", "F", "F", "F", "F", "F", "F", "F", "F", "F", "F", "F", "F", "F", "F", "F", "F", "F", "F"], "positions": [[-1.879, 9.416, 2.0], [3.769, 5.708, 2.004], [9.416, 1.998, 2.005], [0.907, 5.067, 2.582], [7.224, 8.771, 2.582], [6.556, 1.361, 2.582], [2.499, 2.95, 2.812], [8.82, 6.657, 2.812], [3.168, 10.36, 2.813], [-0.054, 2.424, 2.918], [0.618, 9.832, 2.919], [6.268, 6.127, 2.92], [7.983, 3.722, 3.116], [1.662, 0.015, 3.116], [2.332, 7.427, 3.116], [5.018, 4.027, 3.456], [-0.633, 7.733, 3.457], [10.669, 0.321, 3.457], [-1.568, 9.925, 3.79], [9.733, 2.516, 3.792], [4.082, 6.22, 3.792], [-1.375, 4.358, 3.854], [4.276, 0.652, 3.855], [4.945, 8.062, 3.856], [0.73, 3.923, 4.081], [7.05, 7.628, 4.082], [6.382, 0.217, 4.083], [3.832, 2.529, 4.253], [-1.818, 6.235, 4.253], [4.502, 9.94, 4.254], [2.77, 4.612, 4.528], [-2.88, 8.319, 4.529], [8.421, 0.907, 4.529], [1.165, 7.793, 4.724], [6.815, 4.087, 4.724], [0.496, 0.382, 4.725], [1.828, 2.098, 4.913], [8.149, 5.802, 4.914], [2.499, 9.507, 4.915], [0.273, 5.912, 4.964], [5.924, 2.207, 4.965], [6.593, 9.616, 4.966], [-0.662, 2.122, 5.224], [0.008, 9.532, 5.225], [5.658, 5.827, 5.225], [8.57, 3.279, 5.473], [2.92, 6.984, 5.473], [-2.73, 10.69, 5.473], [4.519, 10.374, 6.207], [-1.801, 6.669, 6.206], [3.85, 2.964, 6.206], [1.004, 3.945, 6.524], [7.324, 7.65, 6.524], [6.655, 0.24, 6.524], [0.896, 7.701, 6.846], [6.547, 3.996, 6.846], [0.227, 0.291, 6.847], [5.557, 2.023, 7.133], [6.227, 9.432, 7.133], [-0.093, 5.728, 7.133], [4.92, 7.872, 7.328], [4.251, 0.462, 7.329], [-1.4, 4.168, 7.329], [0.384, 9.773, 7.35], [6.034, 6.068, 7.351], [-0.286, 2.363, 7.35], [8.606, 3.54, 7.556], [-2.695, 10.95, 7.556], [2.955, 7.245, 7.556], [-1.582, 9.147, 7.569], [9.718, 1.737, 7.569], [4.068, 5.441, 7.569], [8.419, 0.177, 7.763], [2.768, 3.882, 7.762], [-2.882, 7.587, 7.763], [2.446, 9.319, 8.055], [1.777, 1.909, 8.055], [8.097, 5.614, 8.056], [-3.982, 9.368, 8.378], [7.319, 1.958, 8.378], [1.668, 5.663, 8.378], [5.148, 10.347, 8.698], [4.479, 2.937, 8.697], [-1.171, 6.642, 8.697], [0.408, 10.025, 9.425], [-0.262, 2.615, 9.424], [6.058, 6.32, 9.425], [8.979, 3.786, 9.684], [2.659, 0.082, 9.684], [3.328, 7.491, 9.684], [3.072, 11.108, 9.926], [-3.247, 7.403, 9.927], [2.403, 3.698, 9.926], [0.18, 0.096, 9.996], [6.499, 3.802, 9.995], [0.849, 7.506, 9.995], [2.176, 9.232, 10.165], [7.826, 5.527, 10.166], [1.506, 1.822, 10.165], [6.226, 8.677, 10.385], [5.556, 1.267, 10.384], [-0.094, 4.973, 10.384], [5.165, 10.779, 10.645], [4.495, 3.368, 10.644], [-1.155, 7.074, 10.645], [-3.704, 9.382, 10.835], [7.596, 1.972, 10.834], [1.946, 5.677, 10.833], [9.704, 1.542, 11.049], [-1.597, 8.952, 11.049], [4.053, 5.247, 11.049], [-1.418, 3.389, 11.143], [4.901, 7.094, 11.144], [-0.749, 10.799, 11.144], [3.975, 9.285, 11.451], [3.305, 1.876, 11.451], [-2.345, 5.581, 11.451], [0.336, 2.183, 11.783], [1.005, 9.593, 11.784], [6.655, 5.888, 11.784], [8.402, 3.463, 12.008], [-2.899, 10.873, 12.009], [2.751, 7.168, 12.008], [6.517, 10.335, 12.082], [5.847, 2.925, 12.082], [0.198, 6.63, 12.082], [8.123, 8.218, 12.334], [7.452, 0.808, 12.333], [1.802, 4.513, 12.332], [5.228, 7.605, 12.941], [-1.091, 3.901, 12.94], [4.559, 0.197, 12.94]], "held_atoms": [0, 1, 2, 3, 4, 5, 6, 7, 8, 9, 10, 11, 12, 13, 14, 15, 16, 17, 18, 19, 20, 21, 22, 23, 24, 25, 26, 27, 28, 29, 30, 31, 32, 33, 34, 35, 36, 37, 38, 39, 40, 41, 42, 43, 44, 45, 46, 47], "kicked_atoms": [123], "direction_of_the_kick": [0, 0, 1], "moves_of_over_0.2_Å_by_the_end_of_the_trial_at_8.146_eV": {"F 93": [0.03, -0.07, 0.68], "F 99": [0.02, 0.19, 0.47], "F 123": [-0.45, 0.18, 3.51]}}, "run_times": ["r²SCAN relaxation in VASP (132 atoms): 714 s on 32 vCPUs (Intel Xeon).", "single point in VASP (r²SCAN), 7 runs (131 to 132 atoms): 193 to 2,572 s each on 32 vCPUs (AMD EPYC, Intel Xeon).", "single points of a free atom or molecule in VASP, in several spin states (r²SCAN) (1 atoms): 45 s on 16 vCPUs (AMD EPYC).", "a leg of a r²SCAN trajectory in VASP, 9 runs (132 atoms): 4,623 to 19,284 s each on 32 vCPUs (AMD EPYC).", "single points in VASP (r²SCAN, r²SCAN+rVV10, PBEsol, RPBE), 2 runs (131 to 132 atoms): 331 to 493 s each on 32 vCPUs (AMD EPYC, Intel Xeon).", "single points of a free atom or molecule in VASP, in several spin states (r²SCAN, r²SCAN+rVV10, PBEsol, RPBE) (1 atoms): 59 s on 16 vCPUs (AMD EPYC).", "r²SCAN single point in VASP, with Bader's charges by critic2 (132 atoms): 221 s on 32 vCPUs (Intel Xeon).", "single points in VASP (r²SCAN, HSE06), 2 runs (131 to 132 atoms): 1,382 to 3,434 s each on 32 vCPUs (AMD EPYC, Intel Xeon).", "single points of a free atom or molecule in VASP, in several spin states (r²SCAN, HSE06) (1 atoms): 47 s on 16 vCPUs (AMD EPYC)."]}